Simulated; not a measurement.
{"formula": "BaZr4Se8", "space_group": "R-3m", "property": "orbital make-up of the electronic states", "method": {"name": "r²SCAN+rVV10, with Löwdin's projections of the states", "program": "our DFT code", "known_error": "In our tests on 61 crystals, our DFT code and VASP agreed within 0.05 eV on a centre and 1 point on a share nine times in ten, but another choice of orbitals often changes a share by 10 to 60% of itself, and typically moves a centre by 0.1 eV, or by 0.3 for an early metal's d and 0.7 for a metal's p."}, "notes": ["Our DFT code projects the states on free atoms' orbitals, made orthogonal by Löwdin's method, and our own script averages over energy, so counts and shares are approximate.", "A shell's centre is the mean energy of the middle 80% of its filled states, over all its element's atoms, and its marks are the means around their 10% and 90% points. Its count includes its share of the bonds, so a formally empty shell has one too.", "Energies are from the Fermi level, and states are counted down to −17 eV. A shell may have gaps between its marks, so its centre is a mean and needn't be a level. Weight in a distant band can pull a mark far out, and the centre too.", "Densities of states are of both spins, and are converged to about 5%, except beside narrow peaks and in dips. Those at the Fermi level are averaged over about 0.1 eV, so beside a steep edge they take in its tail.", "The rest of the states lies in shells that aren't named, such as most elements' outer s, or in no orbital, as between the atoms. Most metals' empty p shells aren't projected on, so their neighbours' counts and shares take in part of that weight.", "The empty d shell of Ba is projected on for the shares, and not for the counts.", "The d shell of Ba is wide enough to take in part of the neighbours' states, so its weight at the Fermi level can be too high.", "These states are calculated without spin–orbit coupling, which would split Ba 5p and Se 4p."], "structure": {"cell": {"a": 7.554, "c": 23.399}, "sites": [["Ba", "3a", 0, 0, 0], ["Zr", "3b", 0, 0, 0.5], ["Zr", "9d", 0.5, 0, 0.5], ["Se", "6c", 0, 0, 0.2346], ["Se", "18h", 0.1641, 0.8359, 0.5688]], "relaxed_in": "r²SCAN+rVV10", "starting_structure": "a calculated one from the Alexandria database"}, "values": {"filled_shells": {"Ba 5p": {"electrons_per_atom": 6.0, "centre_eV": -14.14, "lower_mark_eV": -14.8, "upper_mark_eV": -13.2}, "Zr 4d": {"electrons_per_atom": 2.8, "centre_eV": null, "lower_mark_eV": null, "upper_mark_eV": -0.7}, "Se 4p": {"electrons_per_atom": 4.6, "centre_eV": -3.66, "lower_mark_eV": -5.1, "upper_mark_eV": -2.2}}, "states_at_the_fermi_level_per_eV_per_atom": 0.36, "mean_states_per_eV_per_atom_in_ranges_from_the_fermi_level": {"−1.5 to 0 eV": 0.12, "−0.3 to 0 eV": 0.37, "0 to 0.3 eV": 0.44, "0 to 1.5 eV": 0.57}, "shares_at_the_fermi_level_percent": {"Zr 4d": 75, "Se 4p": 17, "Ba 5d": 3, "the rest": 5}, "states_at_the_fermi_level_per_eV_per_atom_of_its_element": {"Ba 5d": 0.14, "Zr 4d": 0.89, "Se 4p": 0.099}}, "ground_state": {"method": "r²SCAN+rVV10", "program": "our DFT code", "energy_above_hull_meV_per_atom": 20, "magnetic_order": "none"}, "notes_on_the_results": {"notes": ["Part of Zr 4d lies far down, among the s bands, which pull its lower mark down to −9.4 eV, and can pull its centre too, which comes out at −3.75 eV, so neither is given as a value.", "Within 1.5 eV of the Fermi level the density of states, per eV and atom and averaged over about 0.1 eV, is highest (0.80) at +0.55 eV. Unaveraged, it is under 0.002, as in a gap or a very light band, from about −1.24 to −0.64 eV."]}, "run_times": {"this_property": ["Our DFT code, r²SCAN+rVV10 single point with density of states, 2 runs (13 atoms, 6×6×6 k-mesh, 11×11×11 k-mesh for the density of states): 45 to 46 s each on 16 vCPUs (AMD EPYC).", "Of these, the runs added for the analysis of the shells (methods run: r²SCAN+rVV10) used 12 vCPU-minutes.", "Of these, the runs added for the analysis of the Fermi level (methods run: r²SCAN+rVV10) used 12 vCPU-minutes.", "A calculation may also rest on runs that weren't added for it."]}}